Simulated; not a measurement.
{"formula": "RbVO2(IO3)2", "space_group": "P-1", "property": "relaxed structure and formation energy", "method": {"name": "r²SCAN", "program": "our DFT code", "known_error": "On oxides and halides in our tests, it missed measured formation enthalpies by 0.07 eV per atom and volumes by 1% on average. Its competing phases and elements may have used any of our builds. Put on one zero, their energies agreed within 0.13 meV per atom in nine of ten, but about one magnetic run in fifty ended in another state."}, "notes": ["The values with spin–orbit coupling rest on a further run, with no atom moved. All the others leave it out. In our tests on six compounds, our DFT code and VASP differed by 0.01 eV per atom on average in the coupling's effect on the formation energy.", "The hull is built from a list of measured and predicted phases of these elements, in the same method. Most of those were relaxed by a learned potential and then loosely by DFT, which in a few left the potential's cell as it was.", "In our tests the cohesive energies of 22 transition metals missed by 0.4 eV per atom on average, and a compound carries its elements' errors in proportion.", "A label such as I1 counts that element's sites, in the structure's order.", "The formation energy is relative to bcc Rb, bcc V, solid I₂ and O₂ molecules.", "Our list of phases has no other structure of this formula, so none was compared.", "In a chromate or an alkali metal's vanadate, the gap in r²SCAN can be too wide, as four were by 15 to 23% in our tests."], "values": {"formation_energy_eV_per_atom": -1.223, "energy_above_hull_meV_per_atom": 0, "cohesive_energy_eV_per_atom": 3.78, "band_gap_eV": 3.1, "gap_is_direct": false, "least_direct_gap_eV": 3.12, "density_g_per_cm3": 4.37, "volume_Å3_per_atom": 16.42, "magnetic_order": "none", "formation_energy_with_spin_orbit_eV_per_atom": -1.212, "band_gap_with_spin_orbit_eV": 3.09, "least_direct_gap_with_spin_orbit_eV": 3.11, "dimensions_of_bonding": 3, "is_polar": false, "nearest_neighbours_Å": {"V–O": 1.63, "I–O": 1.78, "Rb–O": 2.96}, "neighbours": {"Rb": "10 O at 2.96 to 3.32 Å [2 more O at 3.66 to 3.73 Å]", "V": "5 O (2 at 1.63 and 3 at 1.94 to 2.04 Å, the nearest two 108° apart) [distorted VO₅ square pyramid]", "I1 and I2": "3 O at 1.78 to 1.87 Å [IO₃ trigonal pyramid]", "O1 and O8": "1 I at 1.84 to 1.87 Å, 1 V at 1.94 to 2.04 Å (I–O–V 118 to 122°) and 2 Rb at 2.99 to 3.31 Å", "O2": "1 I at 1.87 Å and 1 V at 1.99 Å (I–O–V 132°)", "O3": "1 I at 1.81 Å and 1 Rb at 3.01 Å", "O4": "1 I at 1.82 Å", "O5": "1 I at 1.78 Å and 3 Rb (1 at 2.96, 1 at 3.06 and 1 at 3.24 Å)", "O6": "1 V at 1.63 Å and 2 Rb at 3.01 and 3.32 Å", "O7": "1 V at 1.63 Å"}, "shortest_distances_of_other_pairs_Å": {"Rb–V": 3.91}, "lowest_mixture_of_other_formulas": [{"formula": "RbV2O4(IO3)3", "space_group": "Ima2", "share_of_atoms": 0.792, "formation_energy_eV_per_atom": -1.269, "structure_is_from": "the Materials Project"}, {"formula": "RbIO3", "space_group": "R3m", "share_of_atoms": 0.208, "formation_energy_eV_per_atom": -1.006, "structure_is_from": "the Materials Project"}], "energy_above_that_mixture_meV_per_atom": -9}, "structure": {"cell": {"a": 5.257, "b": 8.072, "c": 9.783, "alpha": 71.81, "beta": 91.01, "gamma": 88.88}, "sites": [["Rb", "2i", 0.2375, 0.3059, 0.4163], ["V", "2i", 0.2641, 0.8658, 0.8025], ["I", "2i", 0.1781, 0.3523, 0.9413], ["I", "2i", 0.2439, 0.8685, 0.2673], ["O", "2i", 0.0131, 0.0289, 0.6595], ["O", "2i", 0.0688, 0.1745, 0.1006], ["O", "2i", 0.1279, 0.5369, 0.1133], ["O", "2i", 0.1774, 0.2353, 0.8097], ["O", "2i", 0.2782, 0.6718, 0.4137], ["O", "2i", 0.304, 0.684, 0.7661], ["O", "2i", 0.424, 0.85, 0.9509], ["O", "2i", 0.5016, 0.0103, 0.671]], "relaxed_in": "r²SCAN", "before_relaxation": {"source": "a measured one from the Crystallography Open Database", "space_group": "P-1", "cell": {"a": 5.288, "b": 7.983, "c": 9.669, "alpha": 72.46, "beta": 89.69, "gamma": 87.93}, "sites": [["Rb", "2i", 0.2331, 0.3061, 0.4161], ["V", "2i", 0.2541, 0.8706, 0.8033], ["I", "2i", 0.1832, 0.3483, 0.9383], ["I", "2i", 0.2572, 0.8654, 0.2752], ["O", "2i", 0.0046, 0.0289, 0.656], ["O", "2i", 0.0794, 0.1701, 0.097], ["O", "2i", 0.121, 0.5412, 0.1162], ["O", "2i", 0.203, 0.2314, 0.8054], ["O", "2i", 0.2841, 0.6681, 0.4221], ["O", "2i", 0.2999, 0.6857, 0.7668], ["O", "2i", 0.4124, 0.8547, 0.9517], ["O", "2i", 0.4987, 0.011, 0.6665]]}}, "measured": ["Measured at 193 K: a = 5.288 Å, b = 7.983 Å, c = 9.669 Å, α = 72.46°, β = 89.69° and γ = 87.93° (Chemistry of Materials, 2002; COD 4000170). The relaxed volume is 1.4% larger. In the measured cell, the relaxed fractional coordinates put every atom within 0.15 Å of its measured place."], "notes_on_the_results": {"notes": ["DFT reaches this structure both by itself and after a learned potential has taken the relaxation's first steps. No distortion of lower symmetry was looked for, except any that an order of spins or orbitals brings, so the crystal may be unstable against one.", "Through its 5 O, V shares corners with 3 I. Through its 3 O, I1 shares a corner with 1 V. Through its 3 O, I2 shares corners with 2 V. That count leaves out Rb.", "No moments survive from a start with parallel spins.", "The band gap is indirect, from a point near k = (0.24, −0.2, 0.13) to the zone-boundary point k = (0, 0.5, 0.5). The least direct gap lies at the zone-boundary point k = (0, 0.5, 0.5). Here k is in the reciprocal axes of the conventional cell."]}, "run_times": {"relaxation_and_ground_state": ["The learned potential PET-OMat, first guess at the structure, which DFT may not use (24 atoms): 12 s on 4 vCPUs (Intel Xeon).", "Our DFT code, r²SCAN single point, 3 runs (24 atoms): from 10 s (24 k-points, spin-polarised) to 22 s (112 k-points) on 16 vCPUs (AMD EPYC), summing to 46 s.", "Our DFT code, r²SCAN single point (24 atoms, 16 k-points): 14 s on 4 vCPUs (AMD EPYC).", "Our DFT code, r²SCAN relaxation, 2 runs (24 atoms): 16 s (20 k-points, 9 steps) and 22 s (24 k-points, 10 steps) on 16 vCPUs (AMD EPYC).", "Our DFT code, r²SCAN single point with band energies, 3 runs (24 atoms, 30 k-points): from 8 s (bands at 15 k-points) to 28 s (bands at 114 k-points) on 16 vCPUs (AMD EPYC), summing to 47 s.", "Our DFT code, r²SCAN+SOC single point with band energies (24 atoms, 16 k-points, bands at 14 k-points): 22 s on 16 vCPUs (AMD EPYC).", "Together these used 43 vCPU-minutes."]}}